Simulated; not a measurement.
{"property": "core-level binding energies and their shifts (XPS)", "surface": "bare amorphous InGaZnO₄", "species": "SiCl4 (silicon tetrachloride), adsorbed whole. Its Si is bonded to 1 O of the surface; 1 of its Cl is bonded to 1 Zn of the surface.", "structure_from": "r²SCAN+rVV10 in our DFT code relaxed it, after a search with a learned potential. It's the lowest structure found in which the adsorbate stays whole, but the search also met a lower product of a reaction. In that functional it lies at -1.37 eV from the clean slab and the free adsorbate.", "series": ["Core levels after adsorption of the chlorosilanes on bare amorphous InGaZnO₄, changing the number of Cl", "Core levels after adsorption of the methylchlorosilanes on bare amorphous InGaZnO₄, changing the number of Cl", "Core levels after adsorption of the compounds SiX4 on bare amorphous InGaZnO₄, changing the ligands", "Core levels after adsorption of the compounds MCl4 on bare amorphous InGaZnO₄, changing the central atom M"], "slab": "The slab was cut from a glass that the learned potential PET-MAD-S 1.6 quenched from the melt, and that r²SCAN+rVV10 relaxed to zero stress. Its lower part is held, and carries three split water molecules. That potential placed the water, and annealed the slab, and r²SCAN+rVV10 then chose among several forms. Here its cell has 51 O, 12 Zn, 12 In, 12 Ga, 6 H, Si and 4 Cl in all, on 1.16 nm², which makes 0.86 of the added species per nm². This is one patch of 1.2 nm² of one glass, whose sites differ from each other and from other patches'.", "definition": "A binding energy is the energy that takes one electron out of that atom's core shell, with the other electrons relaxed and the nuclei held, as in the main line of an X-ray photoelectron spectrum (XPS). It counts from the clean face's vacuum level, with the substrate's own lines held where they are on the clean face, as spectra are aligned in practice. A measured spectrum counts from the sample's Fermi level, and so lies several eV lower, so it's the distances between the lines here, the substrate's included, that compare with one. A shift is this line less the other, so that a positive one is a higher binding energy. Its initial-state part is the change in the depth of the shell's Kohn–Sham level without a hole, and its final-state part is the rest, which is negative where the hole is better screened. Satellites, multiplets and vibrations are left out.", "method": "Plane-wave PAW DFT in VASP 6.6.1, in r²SCAN, HSE06 and PBEsol, all on that one structure, with a cutoff of 450 eV, real-space projectors, Gaussian smearing of 0.05 eV, the Γ point, and the Coulomb kernel cut off across the vacuum. The PAW files are O, Zn, In_d, Ga_d, H, Si_GW and Cl_GW. Each energy is the difference of two self-consistent total energies, with and without the hole (ΔSCF). The hole is spherical and has no spin, and the rest of the core is frozen. The runs have no spin. The electron leaves the slab. Our own classical correction turns the thin slab, with a hole in every cell, into a thick solid with one hole. It treats the hole as a charge in a layered dielectric (after Komsa and Pasquarello, Phys. Rev. Lett. 110, 095505, 2013), whose permittivity is the slab's own answer to a field in r²SCAN. With a hole the bands' fillings are held, with few or no empty bands, so VASP's warnings of too few bands and of their order are expected. The energy is minimised until a step gains under 3 meV, or for at most 16 steps (twice, if those still gain over 30), in PBEsol from the ground state's orbitals, and then in each other functional from the last one's. That aims at the state which grows out of the ground state, though where the hole pulls an empty level down, electrons can drift into it. Charges are Bader's, from critic2, and count the hole's own. They're only a rough guide to a shift, since a hole makes its atom's basin swell, and the border between two atoms of one element moves easily. So a species' gain of Bader electrons overstates what the hole draws from the slab, most of all where its atom is bonded to the surface. A bond here is a distance within about 0.4 Å of the sum of two covalent radii.", "scale": "The calculation gives only differences, so each functional is made to match one measured line of each element, which no shift depends on: Si 2p3/2 at 107.1 eV in SiH4 gas (our estimate from the 107.3 eV that Ozaki et al., 2016 give for Si 2p, which we take for the doublet's centre); Cl 2p3/2 at 207.39 eV in HCl gas (as given by Beach, 1985); O 1s at 539.9 eV in H2O gas (as given by Ozaki et al., 2016); Zn 2p3/2 at 1021.8 eV from the Fermi level in zinc (as given by the X-Ray Data Booklet), with HSE06 made to match r²SCAN on ZnMe2 gas instead; Ga 2p3/2 at 1116.4 eV from the Fermi level in gallium (as given by the X-Ray Data Booklet), with HSE06 made to match r²SCAN on GaMe3 gas instead; In 3d5/2 at 443.9 eV from the Fermi level in indium (as given by the X-Ray Data Booklet), with HSE06 made to match r²SCAN on InMe3 gas instead. ", "known_errors": "Our lab check was on OH, water and small molecules on oxides, half of them on TiO₂. r²SCAN missed 14 measured shifts between two lines of one element in one sample by 0.30 eV on average, or 11% of their mean size (HSE06 by 0.31 eV and PBEsol by 0.29 eV), and by 1.1 at most, and had the right sign in 14 of the 14 of 0.2 eV or more. It missed 4 distances between lines of unlike elements by 0.34 eV on average, or 0.16% (HSE06 by 0.26 eV and PBEsol by 0.53 eV), and by 0.5 at most. That met our own marks. It had no case like this one, with such a species on this sort of substrate, so these values' errors may be larger. The scale of Zn, Ga and In is set in a metallic crystal, and carries over to other materials less well. On such scales r²SCAN's binding energies of gases were off from measurements by -0.1 to +0.1 eV for Sn, -1.2 to -0.3 eV for Ti, -1.1 to -0.3 eV for Cr, +0.3 to +0.4 eV for Fe and +0.2 to +0.9 eV for Co (at most 0.3%), and no other element was tested. A distance between such a line and another element's has that error too, and shifts between like compounds should be surer. On the molecules by which we chose the PAW files, r²SCAN's shifts differed on average from those of all-electron PySCF, whose whole core relaxes, by 0.18 eV for Si (7%; 6 molecules; 0.11 eV in the final-state part alone), 0.09 eV for Cl (3%; 7 molecules; 0.03 eV in the final-state part alone), 0.03 eV for O (2%; 8 molecules; 0.05 eV in the final-state part alone), 0.14 eV for Zn (6%; 3 molecules; 0.29 eV in the final-state part alone), 0.04 eV for Ga (2%; 4 molecules; 0.29 eV in the final-state part alone) and 0.04 eV for In (2%; 3 molecules; 0.08 eV in the final-state part alone). In tests on a few insulators and semiconductors, a line moved by 0.03 eV on average and 0.16 at most with the holes twice as far apart, at the same coverage (21 holes, in PBEsol); by 0.03 eV on average and 0.10 at most with a thicker slab (9 holes, in PBEsol); by 0.01 eV on average and 0.08 at most with a finer k-mesh (15 holes, in PBEsol); by 0.03 eV on average and 0.13 at most with a cutoff of 600 eV and exact projectors (9 holes, in r²SCAN). Between our thin slabs of one compound, the distance of the substrate's own lines from each other varies by up to about 0.4 eV (0.7 in SrTiO₃). No shift of a surface species from a free molecule was checked against measurements, and such a one also has the error of the face's vacuum level. The lines are for this coverage, and include the field of the species in the other cells. In three PBEsol tests outside metals, a quarter of the coverage moved a line by 0.14 to 0.37 eV, or 14 to 27% of the species' change to the vacuum level. A line also depends on its structure: bonds 0.02 Å shorter moved one molecule's Hf 4f by 0.22 eV.", "substrate": {"about": "Its own lines are of a hole on one atom near the clean slab's middle, which is only 5 Å under its outermost atoms, moved by their initial-state shifts to the mean of that element's atoms there.", "binding_energy_eV": {"In 3d5/2": {"r²SCAN": 450.38, "HSE06": 450.5, "PBEsol": 450.19}, "Ga 2p3/2": {"r²SCAN": 1123.01, "HSE06": 1123.15, "PBEsol": 1122.76}, "Zn 2p3/2": {"r²SCAN": 1027.16, "HSE06": 1027.3, "PBEsol": 1027.0}, "O 1s": {"r²SCAN": 536.04, "HSE06": 536.05, "PBEsol": 536.09}}, "standard_deviation_of_those_atoms'_levels_in_r²SCAN_eV": {"In": 0.25, "Ga": 0.2, "Zn": 0.23, "O": 0.27}, "electronic_permittivity_in_the_slab's_middle_in_r²SCAN": 4.1, "change_of_the_vacuum_level_from_the_clean_face's_in_r²SCAN_eV": 0.38}, "lines": [{"line": "Si 2p3/2", "atom": "Si1", "which_is": "Si in SiCl4, bonded to 4 Cl, and to O of the surface", "atoms_like_it_with_itself": 1, "bond_lengths_ang": {"Cl": [2.08, 2.09, 2.16, 2.28], "surface O": [1.74]}, "height_over_the_clean_face's_outermost_heavy_atom_ang": -0.1, "binding_energy_eV": {"r²SCAN": 109.31, "HSE06": 109.47, "PBEsol": 108.99}, "shifts": [{"from": "free SiCl4's Si bonded to 4 Cl", "eV": {"r²SCAN": -0.89, "HSE06": -0.8, "PBEsol": -1.0}, "initial-state_part_in_r²SCAN_eV": 0.47, "final-state_part_in_r²SCAN_eV": -1.36}], "in_r²SCAN": {"bader_charge_without_and_with_the_hole_e": [2.91, 2.27], "species'_gain_of_bader_electrons_with_the_hole": 0.32, "correction_for_the_hole's_images_already_included_eV": 2.83}}, {"line": "Cl 2p3/2", "atom": "Cl2", "which_is": "Cl in SiCl4, bonded to Si, and to Zn of the surface", "atoms_like_it_with_itself": 1, "bond_lengths_ang": {"Si": [2.28], "surface Zn": [2.35]}, "height_over_the_clean_face's_outermost_heavy_atom_ang": 0.7, "binding_energy_eV": {"r²SCAN": 205.59, "HSE06": 205.64, "PBEsol": 205.49}, "shifts": [{"from": "free SiCl4's Cl bonded to Si", "eV": {"r²SCAN": -1.13, "HSE06": -1.08, "PBEsol": -1.2}, "initial-state_part_in_r²SCAN_eV": 0.46, "final-state_part_in_r²SCAN_eV": -1.59}], "in_r²SCAN": {"bader_charge_without_and_with_the_hole_e": [-0.67, 0.02], "species'_gain_of_bader_electrons_with_the_hole": 0.22, "correction_for_the_hole's_images_already_included_eV": 2.88}}, {"line": "Cl 2p3/2", "atom": "Cl3", "which_is": "Cl in SiCl4, bonded to Si", "atoms_like_it_with_itself": 1, "bond_lengths_ang": {"Si": [2.08]}, "height_over_the_clean_face's_outermost_heavy_atom_ang": 1.9, "binding_energy_eV": {"r²SCAN": 204.72, "HSE06": 204.75, "PBEsol": 204.68}, "shifts": [{"from": "free SiCl4's Cl bonded to Si", "eV": {"r²SCAN": -1.99, "HSE06": -1.97, "PBEsol": -2.02}, "initial-state_part_in_r²SCAN_eV": -0.79, "final-state_part_in_r²SCAN_eV": -1.2}], "in_r²SCAN": {"bader_charge_without_and_with_the_hole_e": [-0.71, 0.04], "species'_gain_of_bader_electrons_with_the_hole": 0.15, "correction_for_the_hole's_images_already_included_eV": 3.05}}, {"line": "Cl 2p3/2", "atom": "Cl4", "which_is": "Cl in SiCl4, bonded to Si", "atoms_like_it_with_itself": 2, "bond_lengths_ang": {"Si": [2.09]}, "height_over_the_clean_face's_outermost_heavy_atom_ang": -0.4, "binding_energy_eV": {"r²SCAN": 205.16, "HSE06": 205.18, "PBEsol": 205.05}, "shifts": [{"from": "free SiCl4's Cl bonded to Si", "eV": {"r²SCAN": -1.55, "HSE06": -1.53, "PBEsol": -1.65}, "initial-state_part_in_r²SCAN_eV": -0.15, "final-state_part_in_r²SCAN_eV": -1.4}], "in_r²SCAN": {"bader_charge_without_and_with_the_hole_e": [-0.72, 0.01], "species'_gain_of_bader_electrons_with_the_hole": 0.13, "range_of_the_like_atoms'_initial-state_shifts_from_this_one_eV": [0.0, 0.5], "correction_for_the_hole's_images_already_included_eV": 2.8}}, {"line": "O 1s", "atom": "O5", "which_is": "surface O bonded to 3 Zn, and to Si of the species", "atoms_like_it_with_itself": 1, "bond_lengths_ang": {"Zn": [1.98, 2.05, 2.07], "species Si": [1.74]}, "height_over_the_clean_face's_outermost_heavy_atom_ang": -1.6, "binding_energy_eV": {"r²SCAN": 537.37, "HSE06": 537.38, "PBEsol": 537.41}, "shifts": [{"from": "the substrate's own line", "eV": {"r²SCAN": 1.33, "HSE06": 1.33, "PBEsol": 1.32}, "initial-state_part_in_r²SCAN_eV": 1.05, "final-state_part_in_r²SCAN_eV": 0.28}], "in_r²SCAN": {"bader_charge_without_and_with_the_hole_e": [-1.42, -0.9], "correction_for_the_hole's_images_already_included_eV": 2.67}}, {"line": "Zn 2p3/2", "atom": "Zn6", "which_is": "surface Zn bonded to 3 O, and to Cl of the species", "atoms_like_it_with_itself": 1, "bond_lengths_ang": {"O": [1.83, 1.97, 2.05], "species Cl": [2.35]}, "height_over_the_clean_face's_outermost_heavy_atom_ang": -1.2, "binding_energy_eV": {"r²SCAN": 1028.3, "HSE06": 1028.46, "PBEsol": 1028.12}, "shifts": [{"from": "the substrate's own line", "eV": {"r²SCAN": 1.14, "HSE06": 1.17, "PBEsol": 1.12}, "initial-state_part_in_r²SCAN_eV": 1.0, "final-state_part_in_r²SCAN_eV": 0.14}], "in_r²SCAN": {"bader_charge_without_and_with_the_hole_e": [1.28, 1.85], "correction_for_the_hole's_images_already_included_eV": 2.68}}], "agreement_of_the_functionals": {"shifts_whose_sign_they_agree_on": 6, "shifts_whose_sign_they_disagree_on": 0, "their_mean_span": "0.09 eV, or 7% of the shifts' mean size"}, "clean_face's_top_atoms'_binding_energies_in_r²SCAN_eV": ["Zn bonded to 3 O, 3.0 Å deep: 1027.48", "Zn bonded to 3 O, 1.9 Å deep: 1028.13", "O bonded to Ga and In, 0.0 Å deep: 535.19", "O bonded to 2 Ga and Zn, 3.1 Å deep: 536.43", "O bonded to Zn and 2 Ga, 0.9 Å deep: 537.14", "O bonded to Ga, Zn and In, 2.0 Å deep: 536.06", "O bonded to Ga, Zn and In, 2.1 Å deep: 536.50", "O bonded to 3 Ga, 2.8 Å deep: 535.98", "O bonded to 3 Ga, 1.5 Å deep: 537.15", "O bonded to 2 Ga, 0.4 Å deep: 535.70"], "structure": {"about": "In Å, with z along the outward normal. The atoms with lines are numbered, and the rest of the species and the slab's nearest atoms follow.", "cell_ang": [[10.829, 0.0, 0.0], [0.318, 10.751, 0.0], [0.0, 0.0, 24.0]], "atoms": ["Si1 0.00 0.00 0.00", "Cl2 -2.01 0.71 0.79", "Cl3 0.70 0.02 1.96", "Cl4 0.43 -2.01 -0.37", "O5 -0.78 0.11 -1.56", "Zn6 -2.74 -0.36 -1.18", "Cl 1.42 1.50 -0.64", "O -3.76 -1.84 -0.82", "O -3.43 0.98 -2.43", "Zn -1.48 1.79 -2.32", "Zn 0.63 -0.08 -3.06", "Ga 3.66 0.25 -1.74", "O -0.42 1.56 -3.97", "O 4.18 1.97 -2.12", "O 2.51 -0.26 -3.11", "Ga 5.22 -1.86 -1.22", "O -0.10 -1.33 -4.37", "Ga -3.42 -3.61 -1.17", "O 0.59 -5.33 -0.87", "Ga -3.95 0.58 -4.22", "Zn 6.02 2.26 -1.88", "O 5.06 -0.78 -2.74", "O 4.03 -0.84 -0.33", "O 1.35 3.78 -3.42"]}, "run_times": ["the ground state of a slab in VASP, in PBEsol and then r²SCAN and then HSE06, with its answer to a field (98 atoms): 984 s on 16 vCPUs (Intel Xeon).", "a core hole of a slab in VASP, in PBEsol and then r²SCAN and then HSE06, 6 runs (98 atoms): 926 to 1,339 s each on 16 vCPUs (AMD EPYC)."]}